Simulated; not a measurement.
{"material": "Sn on ZnTe(001)", "family": "semiconductors under one contact", "design": {"semiconductor": "ZnTe", "face": "(001)", "contact": "Sn"}, "name": "Sn on ZnTe(001)", "semiconductor": "ZnTe", "semiconductor_face": "(001)", "contact": "Sn", "contact_structure": "white tin", "contact_space_group": "I4_1/amd", "spin": "none, so any magnetic order is left out", "terminating_element": null, "segregated_element": null, "method": "Periodic cells of alternating semiconductor and contact, each with two interfaces and its own orientation of the contact, which takes the strain. The learned potential PET-MAD chose each cell's endings and arrangement. Our DFT code then relaxed all but the semiconductor's middle in r²SCAN (PAW, 480 eV). A barrier joins r²SCAN's Fermi level to the bulk's HSE06 band edges through the electrostatic potential in that middle, with spin–orbit coupling in the valence edge. It and the interface energy are means of the cell's two interfaces. The interface energy is against the bulk semiconductor and the strained contact, whose strain energy is the learned potential's, at the chemical potentials given, which are in the middle of any range that is left free, and against the pure element for any added atoms. That with no reservoir has each cell at the potentials that favour it least, of those that the two crystals allow. A relaxation has settled once its forces are under 0.12 eV/Å and the next step promises under 0.03 eV, or once they are under 0.35 eV/Å and two steps have gained under 0.03 eV.", "check_against_measurements": {"summary": "The calculated electron barriers were compared with 84 published values, for cleanly laid metals and a few silicides on 16 semiconductors, and their difference between two semiconductors under one contact was 0.42 eV off (root mean square), or 0.38 eV without two partly finished cases. Diamond, SiC, GaN and ZnO were then set aside, as their barriers had been 0.6 to 1.2 eV off in separate checks of changing the contact, and on the other eleven it was 0.30 eV off, against 0.58 eV for predicting none, with barriers that were 0.16 eV too low on average, and nearly 0.4 eV on ZnS, ZnTe and CdTe. The difference between two contacts on one III–V crystal was worse than predicting none, and so was that between two nitrides or other such compounds on Si or Ge. On Ge, counting a later comparison, six of the seven contacts that were calculated under 0.35 eV measure 0.49 to 0.60. The ordered alloys, InAs, GaSb, AlSb, AlP, BP, BAs, BeTe, CdSe, the polar faces of CdS, compound contacts on any of these but Si and Ge, hole barriers, interface energies and the effect of changing the face are unchecked.", "properties": {"electron barrier": {"bar": "missed, with an error in a change of 0.42 eV, against a bar of 0.40 and 1.50 for predicting no change, once two partly finished cases are counted", "least_change_taken_as_resolved": "0.45 eV"}}, "failed": {"a barrier's change between two contacts on one III–V crystal": "an error in a change of 0.22 eV, against a bar of 0.40 and 0.17 for predicting no change", "a barrier's change between two nitrides or other such compounds on Si or Ge": "an error in a change of 0.36 eV, against a bar of 0.40 and 0.26 for predicting no change"}}, "notes": ["with one cell, the barrier is that of the arrangement found, and another search could give a different one", "every interface is clean and at 0 K; the search lets the outer 3 to 4 Å of each crystal mix, which for a reactive metal can take up most or all of the contact, as that may be only 11 Å thick", "the search is short and can miss the lowest arrangement, and the barriers have no image lowering or band bending", "the k-mesh is shifted to leave out the zone's centre, so states at a band's very edge aren't sampled; a negative barrier means that the Fermi level lies in the band, and its size is rough", "VASP supplied the band edges' small steps from the k-mesh to the true extrema, and the spin–orbit shift"], "caution": "Some of these results are doubtful; see the notes after them.", "electron_barrier_eV": 1.18, "hole_barrier_eV": 0.78, "hse06_band_gap_eV": 1.96, "interface_energy_J_per_m2": 0.45, "interface_energy_with_no_reservoir_J_per_m2": 0.7, "values_are": "means over the cells", "cells_without_a_result": 0, "barrier_standard_error_eV": 0.14, "barrier_standard_error_is": "from the 0.14 eV by which such a contact's cells usually scatter", "chemical_potentials_against_the_elements_eV": {"Zn": -0.57, "Te": -0.57, "Sn": 0.0}, "cells": [{"contact_face": "(100)", "contact_strains_percent": [3.9, -4.0], "area_angstrom2": 37.4, "formula": "Sn16Te16Zn14", "electron_barrier_eV": 1.18, "hole_barrier_eV": 0.78, "interface_energy_J_per_m2": 0.45, "k_mesh": [4, 4, 1], "largest_force_eV_per_angstrom": 0.052, "relaxation_settled": true, "thickest_mixed_layer_angstrom": 0.0, "contact_atoms": 16, "contact_atoms_over_3.6_angstrom_from_the_semiconductors": 12, "structure_from_the_learned_potential": {"lattice_angstrom": [[4.324, 4.324, 0.0], [-4.324, 4.324, 0.0], [-1.791, -1.809, 35.668]], "species": ["Sn", "Sn", "Sn", "Sn", "Sn", "Sn", "Te", "Te", "Zn", "Zn", "Te", "Te", "Zn", "Zn", "Te", "Te", "Zn", "Zn", "Te", "Te", "Zn", "Zn", "Te", "Te", "Zn", "Zn", "Te", "Te", "Zn", "Zn", "Te", "Te", "Zn", "Zn", "Te", "Te", "Sn", "Sn", "Sn", "Sn", "Sn", "Sn", "Sn", "Sn", "Sn", "Sn"], "cartesian_positions_angstrom": [[3.83, 4.373, -14.286], [-0.483, 4.37, -14.29], [1.561, 6.577, -14.041], [1.566, 2.242, -14.038], [-0.926, 2.127, -11.696], [-0.926, 6.452, -11.694], [2.113, 4.312, -9.976], [-2.208, 4.315, -9.974], [4.24, 4.328, -8.407], [-0.085, 4.328, -8.405], [-0.0, 2.163, -6.887], [-0.001, 6.489, -6.887], [2.162, 6.486, -5.35], [2.162, 2.162, -5.35], [-2.162, 4.324, -3.822], [2.162, 4.324, -3.822], [4.324, 4.324, -2.293], [0.0, 4.324, -2.293], [0.0, 2.162, -0.764], [0.0, 6.486, -0.764], [2.162, 6.486, 0.764], [2.162, 2.162, 0.764], [-2.162, 4.324, 2.293], [2.162, 4.324, 2.293], [4.324, 4.324, 3.822], [0.0, 4.324, 3.822], [0.0, 2.162, 5.35], [0.0, 6.486, 5.35], [2.162, 6.479, 6.87], [2.162, 2.156, 6.87], [-2.166, 4.319, 8.41], [2.155, 4.318, 8.411], [-0.006, 0.087, 9.929], [-0.007, 4.407, 9.93], [0.015, 2.208, 11.503], [0.012, 6.533, 11.5], [2.201, 5.229, 13.207], [-2.122, 5.224, 13.211], [-2.241, 2.735, 15.547], [2.074, 2.741, 15.547], [-0.046, 4.795, 15.791], [-0.043, 0.463, 15.795], [-3.628, 3.976, 18.809], [-1.462, 1.82, 18.365], [0.701, 3.973, 18.809], [-1.458, 6.139, 18.365]]}, "structure_relaxed_in_r2scan": {"lattice_angstrom": [[4.324, 4.324, 0.0], [-4.324, 4.324, 0.0], [-1.637, -1.985, 35.316]], "species": ["Sn", "Sn", "Sn", "Sn", "Sn", "Sn", "Te", "Te", "Zn", "Zn", "Te", "Te", "Zn", "Zn", "Te", "Te", "Zn", "Zn", "Te", "Te", "Zn", "Zn", "Te", "Te", "Zn", "Zn", "Te", "Te", "Zn", "Zn", "Te", "Te", "Zn", "Zn", "Te", "Te", "Sn", "Sn", "Sn", "Sn", "Sn", "Sn", "Sn", "Sn", "Sn", "Sn"], "cartesian_positions_angstrom": [[3.799, 4.362, -14.187], [-0.513, 4.362, -14.186], [1.551, 6.549, -13.922], [1.552, 2.212, -13.919], [-0.853, 2.139, -11.667], [-0.851, 6.462, -11.665], [2.112, 4.295, -9.999], [-2.212, 4.295, -9.998], [4.234, 4.32, -8.42], [-0.09, 4.32, -8.42], [-0.0, 2.158, -6.885], [-0.0, 6.482, -6.885], [2.162, 6.486, -5.35], [2.162, 2.162, -5.35], [-2.162, 4.324, -3.822], [2.162, 4.324, -3.822], [4.324, 4.324, -2.293], [0.0, 4.324, -2.293], [0.0, 2.162, -0.764], [0.0, 6.486, -0.764], [2.162, 6.486, 0.764], [2.162, 2.162, 0.764], [-2.162, 4.324, 2.293], [2.162, 4.324, 2.293], [4.324, 4.324, 3.822], [0.0, 4.324, 3.822], [0.0, 2.162, 5.35], [0.0, 6.486, 5.35], [2.163, 6.465, 6.89], [2.163, 2.142, 6.89], [-2.152, 4.304, 8.427], [2.171, 4.304, 8.428], [0.01, 0.065, 9.965], [0.01, 4.389, 9.965], [0.046, 2.184, 11.551], [0.046, 6.508, 11.551], [2.219, 5.143, 13.213], [-2.104, 5.143, 13.215], [-2.214, 2.722, 15.489], [2.102, 2.723, 15.491], [-0.026, 4.793, 15.745], [-0.026, 0.462, 15.746], [-3.753, 4.134, 18.576], [-1.584, 1.998, 18.267], [0.574, 4.133, 18.574], [-1.583, 6.318, 18.268]]}}], "notes_on_the_results": {"notes": ["in cell 1 the two interfaces together are rich in the semiconductor's anions, as the search could choose among a face's endings and add atoms; a real contact with fewer to draw on could have another barrier", "the search could add or remove atoms at the chemical potentials given, as if from a reservoir, and the interface energy includes what that gained; had the two crystals been their only source, with pure elements left over, the same cells would give 0.70 J/m², or less if those elements reacted in turn", "the calculated gap is 0.2 to 0.4 eV narrower than the measured one"]}, "run_times": ["structure search with the learned potential PET-MAD (46 atoms): 297 s on 16 vCPUs (Intel Xeon).", "r²SCAN relaxation in our DFT code (46 atoms): 50 s on 16 vCPUs (Intel Xeon).", "r²SCAN single point in our DFT code (46 atoms): 83 s on 16 vCPUs (Intel Xeon)."]}